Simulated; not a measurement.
{"formula": "Li2La2O2TeSe", "space_group": "P4mm", "property": "relaxed structure and formation energy", "method": {"name": "r²SCAN", "program": "dft", "known_error": "On compounds other than oxides and halides in our tests, it missed measured formation enthalpies by 0.06 eV per atom and volumes by 1.6% on average. Its competing phases and elements may have used any of our builds. Put on one zero, their energies agreed within 0.13 meV per atom in nine of ten, but about one magnetic run in fifty ended in another state."}, "notes": ["A learned potential took the relaxation's first steps, and DFT finished it. No distortion of lower symmetry was looked for, except any that an order of spins or orbitals brings, so the crystal may be unstable against one.", "The values with spin–orbit coupling rest on a further run, with no atom moved. All the others leave it out.", "The hull is built from a list of measured and predicted phases of these elements, in the same method. Most of those were relaxed by a learned potential and then loosely by DFT, which in a few left the potential's cell as it was.", "A label such as La1 counts that element's sites, in the structure's order.", "Our list of phases has no other structure of this formula, so none was compared.", "The gap in r²SCAN is typically 20 to 30% too narrow, by our tests.", "With spin–orbit coupling a gap in r²SCAN is usually too narrow, so it needn't be nearer the real one than the gap without."], "values": {"formation_energy_eV_per_atom": -2.596, "energy_above_hull_meV_per_atom": 6, "cohesive_energy_eV_per_atom": 5.28, "band_gap_eV": 2.77, "gap_is_direct": true, "least_direct_gap_eV": 2.77, "density_g_per_cm3": 5.41, "volume_Å3_per_atom": 20.36, "magnetic_order": "none", "formation_energy_with_spin_orbit_eV_per_atom": -2.594, "band_gap_with_spin_orbit_eV": 2.54, "least_direct_gap_with_spin_orbit_eV": 2.54, "dimensions_of_bonding": 3, "is_polar": true, "nearest_neighbours_Å": {"La–O": 2.39, "Li–Se": 2.58, "Li–Te": 2.74}, "neighbours": {"Li": "2 Se at 2.58 Å and 2 Te at 2.74 Å [LiSe₂Te₂ tetrahedron, angles 99 to 113°]", "La1": "4 O at 2.39 Å and 4 Se at 3.45 Å", "La2": "4 O at 2.40 Å and 4 Te at 3.52 Å [LaO₄Te₄ square antiprism]", "O": "4 La (2 at 2.39 and 2 at 2.40 Å)", "Te": "4 Li at 2.74 Å and 4 La at 3.52 Å", "Se": "4 Li at 2.58 Å and 4 La at 3.45 Å"}, "shortest_distances_of_other_pairs_Å": {"Li–Li": 2.94, "La–La": 3.78, "Li–La": 3.91}, "lowest_mixture_of_other_formulas": [{"formula": "LiLaOSe", "space_group": "P4/nmm", "share_of_atoms": 0.5, "formation_energy_eV_per_atom": -2.692, "structure_is_from": "OQMD"}, {"formula": "La2O2Te", "space_group": "I4/mmm", "share_of_atoms": 0.312, "formation_energy_eV_per_atom": -3.302, "structure_is_from": "the Materials Project"}, {"formula": "Li2Te", "space_group": "Fm-3m", "share_of_atoms": 0.188, "formation_energy_eV_per_atom": -1.196, "structure_is_from": "the Materials Project"}], "energy_above_that_mixture_meV_per_atom": 6}, "structure": {"cell": {"a": 4.161, "c": 9.403}, "sites": [["Li", "2c", 0.5, 0, 0], ["La", "1a", 0, 0, 0.3524], ["La", "1b", 0.5, 0.5, 0.6045], ["O", "2c", 0.5, 0, 0.4778], ["Te", "1a", 0, 0, 0.8108], ["Se", "1b", 0.5, 0.5, 0.1614]], "relaxed_in": "r²SCAN", "before_relaxation": {"source": "a calculated one from the Open Quantum Materials Database", "space_group": "P4mm", "cell": {"a": 4.15, "c": 9.305}, "sites": [["Li", "2c", 0.5, 0, 0], ["La", "1a", 0, 0, 0.3503], ["La", "1b", 0.5, 0.5, 0.6064], ["O", "2c", 0.5, 0, 0.4777], ["Te", "1a", 0, 0, 0.8102], ["Se", "1b", 0.5, 0.5, 0.1617]]}}, "notes_on_the_results": {"notes": ["Through its 2 Te and 2 Se, Li shares edges with 4 Li and 4 La, and corners with 4 Li (Li–Te/Se–Li 99 to 108°) and 8 La. Through its 4 O and 4 Se, La1 shares faces with 4 La, edges with 4 Li and 4 La, and corners with 8 Li and 4 La. Through its 4 O and 4 Te, La2 shares faces with 4 La, edges with 4 Li and 4 La, and corners with 8 Li and 4 La.", "The formation energy is relative to bcc Li, double hcp La, O₂ molecules, trigonal Te and trigonal Se.", "No moments survive from a start with parallel spins.", "The band gap is direct, at Γ. The valence bands are as high at a point near k = (0.19, 0, 0), to within 0.01 eV. Here k is in the reciprocal axes of the conventional cell."]}, "run_times": {"relaxation_and_ground_state": ["The learned potential PET-MAD, first guess at the structure, which DFT may not use (8 atoms): 16 s on 4 vCPUs (AMD EPYC).", "r²SCAN single point, 3 runs (8 atoms): from 7 s (75 k-points) to 9 s (256 k-points) on 4 vCPUs (AMD EPYC), summing to 25 s.", "r²SCAN relaxation (8 atoms, 64 k-points, 5 steps): 22 s on 4 vCPUs (Intel Xeon).", "r²SCAN single point with band energies, 2 runs (8 atoms, 64 k-points): 10 s (bands at 59 k-points) and 10 s (bands at 10 k-points) on 4 vCPUs.", "r²SCAN+SOC single point with band energies (8 atoms, 75 k-points, bands at 12 k-points): 33 s on 4 vCPUs (Intel Xeon).", "r²SCAN+SOC single point with band energies (8 atoms, 75 k-points, with a search for the band edges over many further k-points): 7 s on 16 vCPUs (AMD EPYC).", "Together these used 9.6 vCPU-minutes."]}}